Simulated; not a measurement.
{"material": "amorphous SiO₂/largely crystalline HfO₂ with an oxide layer of 75% Ag and 25% Mg", "family": "dipole layers between amorphous silica and largely crystalline hafnia", "design": {"dopant": "Mg", "codopant": "Ag", "share": 75}, "added_cations_1e14_per_cm2": {"Ag": 5.44, "Mg": 1.81}, "method": "Learned potentials made this structure. NEP89 quenched the two films, and PET-MAD relaxed them, and then, with every mass set to 25 u, melted the middle of the stack at 5000 K, held it at 3200 K for 4.5 ps, cooled it to 1400 K in 9 ps and then to 100 K, and relaxed it. r²SCAN at 500 eV (PAW, Γ point, dipole correction) then relaxed it for up to 12 steps, towards 0.12 eV/Å. Atoms tagged 0 stayed where the potentials put them, and those tagged 2 moved as one body. The undoped stacks' and crystalline oxides' values were calculated beforehand in the DFT code, with the same PAW files. A threshold shift is the vacuum step of a blank, which is the same stack with a layer of HfO₂, less this stack's.", "check_against_measurements": "This method missed its check: for six elements, differences between mean shifts were 0.32 V off, where 0.25 was allowed and predicting no change gives 0.44. That supports a large change's direction, and not its size. The other quantities are unchecked. No measured shift was compared for Ag.", "limits": "There is no silicon channel, gate metal or fixed charge, and the layer was put at the interface by hand. The potentials have no explicit long-range electrostatics. PET-MAD's energies favour large dipoles more than r²SCAN's do, so it probably exaggerates differences between layers. The slab's free faces can set its gap. The melt's height is fixed by an assumed volume for each oxide, which the added thickness mostly repeats.", "note": "This is one small glass. Its step scatters from glass to glass by 0.6 to 1.2 V, depending on the layer, so only the mean of many is a prediction. A state's shares are as the DFT code divides it among the atoms, and another division would give other shares.", "zero_of_the_shifts": "The blank only adds HfO₂ to HfO₂, which should shift nothing, yet its vacuum step lies 0.26 ± 0.05 V from that of the stack with no layer, for an unknown cause. So the zero of these shifts is unsure by about that much, and those from the blank were mostly more negative than the measured ones.", "threshold_shift_of_all_cells_V": {"mean": -0.831, "standard_error": 0.078, "cells": 123, "mean_from_the_stack_with_no_layer": -0.569}, "left_out_of_the_mean_because": "the gap was under 0.2 eV", "r2SCAN": {"vacuum_step_hafnia_less_silica_eV": -0.636, "slab_gap_eV": 0.026, "highest_filled_state_shares": {"O": 0.63, "Si": 0.01, "Hf": 0.02, "Ag": 0.33, "Mg": 0.0}, "lowest_empty_state_shares": {"O": 0.69, "Si": 0.01, "Hf": 0.03, "Ag": 0.27, "Mg": 0.0}, "threshold_shift_V": -0.956, "largest_force_left_eV_per_angstrom": 0.984, "dopants": {"Ag": {"effective_coordination_number": 2.94, "oxygen_bond_angstrom": 2.358, "share_of_its_oxygens_on_Si": 0.89, "share_of_its_oxygens_on_Hf": 0.53}, "Mg": {"effective_coordination_number": 3.75, "oxygen_bond_angstrom": 2.027, "share_of_its_oxygens_on_Si": 0.38, "share_of_its_oxygens_on_Hf": 0.88}}, "Si_O_Si_bridges": 39, "oxygens_on_one_Si": 18, "O_O_bonds": 0}, "structure_from_the_learned_potentials": {"cell_angstrom": [10.5, 10.5, 28.0], "elements": "O O O Si O Si O Si O O O Si Si O Si O Si O O Si O O O Si Si O O O Si Si O Si O Si O Si O Si O Si O O Si O Si O O O O Si O O O O O O O O O O Si O Si O Si O O O O O Si O O O O O Hf O Hf Hf Hf Hf O O O O Hf O O Hf O O Hf O O Hf O O Hf O O O Hf O O O O Hf O Hf Hf O O O Hf O Hf O Hf O Hf O O Hf O O O O O O O O O O Hf Hf O Hf O Hf O O Hf O Ag Ag Ag Mg Ag Ag Mg O O O O O Ag", "tags": "0001011001011100000101101101110001101010100110110100101011000011010100011111211122112121222222122211211121212212221112121112222121121121221221121111111111111", "positions_angstrom": [[5.747, 2.725, 7.488], [1.735, 3.892, 5.519], [0.318, 4.396, 7.666], [6.212, 3.09, 9.02], [6.294, 5.914, 7.348], [4.768, 3.666, 15.811], [2.388, 4.298, 9.604], [0.259, 4.372, 6.038], [9.318, 0.576, 5.258], [3.853, 5.802, 11.405], [5.131, 6.697, 5.252], [9.635, 9.661, 13.718], [0.876, 4.883, 9.185], [3.911, 3.958, 17.169], [8.843, 1.992, 5.918], [10.344, 5.91, 5.635], [7.461, 5.685, 8.45], [9.013, 8.357, 5.898], [1.593, 8.544, 7.622], [6.426, 9.52, 14.059], [6.5, 4.325, 5.297], [5.718, 8.976, 9.478], [0.063, 8.433, 14.319], [5.953, 2.95, 5.899], [1.505, 8.026, 9.147], [5.661, 8.068, 14.253], [3.918, 0.04, 8.484], [10.285, 4.552, 10.267], [3.641, 4.4, 10.639], [4.231, 8.95, 8.821], [9.634, 3.344, 5.428], [9.035, 6.769, 6.1], [1.346, 0.962, 8.29], [9.932, 2.961, 17.75], [2.296, 1.749, 13.586], [6.416, 5.857, 5.719], [0.305, 8.733, 9.971], [2.049, 9.017, 6.139], [6.468, 10.175, 15.539], [10.226, 0.905, 8.321], [7.172, 6.644, 9.722], [4.352, 7.884, 7.591], [3.193, 3.701, 6.247], [1.225, 6.473, 9.06], [6.763, 8.07, 10.396], [0.735, 9.336, 5.282], [2.987, 8.42, 9.724], [5.67, 5.047, 15.663], [9.304, 1.963, 7.487], [2.769, 3.274, 13.379], [8.743, 6.346, 7.672], [9.842, 10.011, 7.594], [9.631, 5.342, 14.409], [4.4, 3.028, 5.334], [8.108, 9.075, 10.44], [3.531, 5.275, 6.728], [5.009, 3.859, 9.834], [6.139, 5.495, 18.832], [7.236, 1.981, 5.583], [2.794, 10.474, 6.247], [9.833, 9.723, 5.994], [7.792, 6.409, 5.144], [9.648, 9.656, 10.606], [3.445, 3.27, 11.844], [3.943, 6.858, 6.355], [9.664, 0.635, 9.839], [7.516, 4.09, 8.767], [3.123, 8.745, 12.401], [2.828, 7.73, 5.541], [3.059, 2.506, 7.37], [2.815, 0.906, 7.599], [5.338, 0.032, 13.289], [3.989, 3.62, 14.395], [5.008, 0.188, 17.887], [0.898, 6.722, 16.58], [6.907, 7.406, 16.753], [0.497, 5.574, 22.425], [0.464, 2.888, 15.461], [3.894, 8.933, 18.586], [1.792, 8.36, 15.525], [2.248, 8.238, 21.321], [7.496, 5.574, 22.425], [3.907, 8.839, 16.532], [9.954, 0.441, 14.629], [7.498, 6.827, 20.842], [1.011, 9.654, 16.787], [9.246, 8.238, 21.324], [2.749, 0.16, 19.004], [7.495, 4.103, 21.038], [5.743, 2.987, 21.328], [0.496, 9.353, 21.038], [9.245, 4.426, 22.853], [7.498, 0.322, 22.431], [7.494, 1.576, 20.85], [8.001, 9.337, 13.616], [0.496, 0.321, 22.432], [5.751, 9.675, 22.853], [2.246, 4.424, 22.855], [0.694, 4.802, 15.41], [5.757, 8.314, 19.254], [7.499, 9.355, 21.034], [2.984, 1.507, 16.66], [7.43, 7.18, 18.682], [8.403, 3.167, 17.027], [5.741, 1.619, 22.804], [9.327, 8.014, 19.1], [2.244, 6.867, 22.793], [0.338, 6.356, 18.591], [5.746, 6.869, 22.795], [3.995, 5.574, 22.424], [3.802, 1.793, 18.593], [3.993, 4.101, 21.035], [9.244, 9.673, 22.856], [9.248, 1.617, 22.804], [4.245, 7.313, 12.739], [2.636, 10.127, 14.854], [4.548, 0.335, 15.982], [2.244, 1.614, 22.806], [1.174, 1.048, 15.73], [5.744, 4.428, 22.85], [3.863, 5.037, 18.906], [5.63, 2.956, 19.181], [10.017, 9.902, 12.146], [2.244, 2.984, 21.33], [0.496, 6.826, 20.84], [3.996, 6.827, 20.84], [2.249, 9.672, 22.851], [0.258, 4.374, 17.499], [9.249, 6.867, 22.797], [2.042, 8.267, 19.174], [3.357, 6.958, 14.677], [0.496, 1.574, 20.848], [4.072, 6.74, 17.767], [1.727, 4.477, 13.658], [9.244, 2.986, 21.329], [5.007, 7.023, 16.034], [3.993, 1.575, 20.848], [5.749, 8.238, 21.321], [8.741, 5.585, 18.563], [3.998, 0.321, 22.431], [4.001, 9.354, 21.037], [9.239, 3.051, 19.262], [7.42, 3.949, 18.707], [0.496, 4.101, 21.038], [10.048, 4.959, 12.293], [8.802, 7.445, 15.613], [5.38, 1.741, 11.785], [0.901, 10.12, 18.757], [7.98, 1.321, 15.838], [7.729, 4.877, 15.13], [3.193, 0.021, 13.062], [6.018, 7.811, 11.765], [2.594, 3.166, 19.282], [0.138, 1.498, 17.608], [5.525, 2.248, 15.942], [2.042, 5.62, 19.114], [7.029, 0.916, 9.8]]}, "structure_after_r2SCAN": {"cell_angstrom": [10.5, 10.5, 28.0], "elements": "O O O Si O Si O Si O O O Si Si O Si O Si O O Si O O O Si Si O O O Si Si O Si O Si O Si O Si O Si O O Si O Si O O O O Si O O O O O O O O O O Si O Si O Si O O O O O Si O O O O O Hf O Hf Hf Hf Hf O O O O Hf O O Hf O O Hf O O Hf O O Hf O O O Hf O O O O Hf O Hf Hf O O O Hf O Hf O Hf O Hf O O Hf O O O O O O O O O O Hf Hf O Hf O Hf O O Hf O Ag Ag Ag Mg Ag Ag Mg O O O O O Ag", "tags": "0001011001011100000101101101110001101010100110110100101011000011010100011111211122112121222222122211211121212212221112121112222121121121221221121111111111111", "positions_angstrom": [[5.747, 2.725, 7.488], [1.735, 3.892, 5.519], [0.318, 4.396, 7.666], [6.206, 3.117, 9.004], [6.294, 5.914, 7.348], [4.999, 3.152, 15.309], [2.37, 4.211, 9.447], [0.259, 4.372, 6.038], [9.318, 0.576, 5.258], [3.778, 5.565, 11.326], [5.131, 6.697, 5.252], [9.621, 9.331, 13.606], [0.897, 4.87, 9.136], [4.014, 3.931, 16.386], [8.843, 1.992, 5.918], [10.344, 5.91, 5.635], [7.461, 5.685, 8.45], [9.013, 8.357, 5.898], [1.593, 8.544, 7.622], [6.458, 8.946, 13.901], [6.5, 4.325, 5.297], [5.751, 8.99, 9.396], [0.086, 8.081, 14.052], [5.953, 2.95, 5.899], [1.538, 8.02, 9.145], [5.759, 7.459, 14.102], [3.918, 0.04, 8.484], [10.332, 4.525, 10.26], [3.636, 4.233, 10.442], [4.252, 8.962, 8.799], [9.634, 3.344, 5.428], [9.035, 6.769, 6.1], [1.346, 0.962, 8.29], [10.248, 2.522, 17.299], [2.243, 1.258, 12.922], [6.416, 5.857, 5.719], [0.325, 8.722, 9.944], [2.049, 9.017, 6.139], [6.564, 9.622, 15.374], [10.226, 0.905, 8.321], [7.158, 6.632, 9.727], [4.352, 7.884, 7.591], [3.193, 3.701, 6.247], [1.28, 6.46, 9.08], [6.748, 8.083, 10.34], [0.735, 9.336, 5.282], [3.016, 8.453, 9.774], [6.009, 4.421, 14.992], [9.304, 1.963, 7.487], [2.92, 2.694, 12.942], [8.743, 6.346, 7.672], [9.842, 10.011, 7.594], [10.125, 4.955, 14.342], [4.4, 3.028, 5.334], [8.12, 9.025, 10.412], [3.531, 5.275, 6.728], [5.015, 4.014, 9.61], [6.322, 4.984, 18.352], [7.236, 1.981, 5.583], [2.794, 10.474, 6.247], [9.833, 9.723, 5.994], [7.792, 6.409, 5.144], [9.645, 9.61, 10.574], [3.529, 2.951, 11.43], [3.943, 6.858, 6.355], [9.654, 0.61, 9.834], [7.516, 4.09, 8.767], [2.702, 8.102, 12.891], [2.828, 7.73, 5.541], [3.059, 2.506, 7.37], [2.815, 0.906, 7.599], [5.203, -0.525, 13.345], [4.286, 2.708, 13.883], [5.109, -0.412, 17.519], [1.225, 6.312, 16.259], [7.09, 6.756, 16.349], [0.713, 5.064, 22.01], [0.561, 2.47, 15.582], [4.096, 8.304, 18.145], [2.011, 7.937, 15.055], [2.464, 7.729, 20.905], [7.712, 5.065, 22.01], [3.96, 8.301, 16.07], [9.886, 0.04, 14.638], [7.714, 6.318, 20.426], [1.162, 9.123, 16.472], [9.462, 7.728, 20.908], [2.834, -0.507, 18.698], [7.711, 3.594, 20.622], [5.96, 2.478, 20.912], [0.712, 8.844, 20.622], [9.461, 3.917, 22.437], [7.714, -0.187, 22.016], [7.71, 1.067, 20.434], [8.022, 8.906, 13.396], [0.713, -0.188, 22.016], [5.967, 9.166, 22.437], [2.462, 3.915, 22.439], [1.208, 4.387, 15.332], [5.987, 7.818, 18.832], [7.715, 8.846, 20.619], [3.143, 1.092, 16.419], [7.65, 6.697, 18.274], [8.69, 2.721, 16.584], [5.957, 1.11, 22.388], [9.563, 7.548, 18.683], [2.461, 6.358, 22.377], [0.622, 5.963, 18.281], [5.962, 6.36, 22.38], [4.211, 5.065, 22.008], [3.982, 1.079, 18.332], [4.209, 3.592, 20.62], [9.46, 9.164, 22.44], [9.464, 1.108, 22.388], [4.244, 6.932, 12.667], [2.674, 9.902, 14.638], [4.573, -0.158, 15.576], [2.46, 1.105, 22.39], [1.223, 0.543, 15.628], [5.96, 3.919, 22.434], [4.191, 4.436, 18.476], [5.763, 2.526, 18.717], [10.011, 9.849, 12.107], [2.46, 2.475, 20.915], [0.712, 6.317, 20.424], [4.213, 6.318, 20.424], [2.465, 9.163, 22.435], [0.559, 4.002, 17.342], [9.465, 6.358, 22.382], [2.214, 7.547, 18.754], [3.502, 6.181, 14.467], [0.712, 1.065, 20.433], [4.289, 6.3, 17.503], [1.968, 3.879, 13.501], [9.46, 2.477, 20.914], [5.16, 6.233, 15.748], [4.209, 1.066, 20.432], [5.965, 7.729, 20.906], [8.917, 5.102, 18.171], [4.215, -0.188, 22.015], [4.217, 8.845, 20.621], [9.468, 2.582, 18.821], [7.675, 3.462, 18.307], [0.712, 3.592, 20.622], [10.491, 4.686, 12.279], [9.022, 7.036, 15.379], [5.58, 1.394, 11.874], [0.92, 9.715, 18.471], [7.886, 0.846, 15.729], [8.157, 4.406, 14.833], [3.109, -0.469, 12.771], [5.877, 7.857, 11.663], [2.896, 2.704, 18.757], [0.318, 0.955, 17.469], [5.687, 1.762, 15.777], [2.356, 5.113, 18.801], [7.278, 1.157, 9.87]]}, "run_times": ["melt and quench of 2 cells with the learned potential PET-MAD, 64 runs (157 atoms): 2,581 to 6,597 s each on 4 vCPUs (AMD EPYC, Intel Xeon).", "r²SCAN relaxation, 125 runs (157 atoms): 120 to 1,118 s each on 16 vCPUs (AMD EPYC, Intel Xeon).", "HSE06 single point, 4 runs (157 atoms): 373 to 488 s each on 16 vCPUs (AMD EPYC)."]}